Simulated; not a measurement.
{"title": "Electromigration: the electrons' wind on dissolved Cu as it jumps into a vacancy of Mo", "method": "Plane-wave PAW DFT, at 570 eV with a Fermi–Dirac smearing of 0.1 eV and no spin–orbit coupling, in a cell of 64 sites at the cold lattice. r²SCAN relaxed this named jump's ends, from shaken starts, and its path, by a nudged elastic band of five images, and searched its start and top for lower electronic states. Other routes through the crystal weren't searched here. On a spline through that band, and with no further relaxation, 9 images (half of them by symmetry) gave self-consistent Hamiltonians on 5×5×5 k-points, which the program projected on s, p and d orbitals on 2×2×2. The highest energy is that of a parabola through the top three. The wind is from our own script, and not from that program. It sets each Hamiltonian into the infinite crystal, solves for the scattered waves at the Fermi level (broadened by 0.06 eV) to all orders, fills them as a current would with one relaxation time for all, and sums their work on the atom and its yielding neighbours. Between images it interpolates the Hamiltonians by a cubic, and takes more points of that wherever the force peaks. PBEsol, RPBE and LAK take the same path, scaled to each one's own volume of the crystal, and start from the same spin state. This is a jump in the bulk, whereas atoms in a thin line mostly move along its boundaries and faces. LAK's energies aren't given.", "our tests": "From cells of 64 sites to ones of 108 or 125, r²SCAN's K changed by 1 to 11% for the own atoms of Al, Cu and Mo, by 9 µΩ·cm (over half of a value near zero) for Rh's, and by 40% for Ni in NiAl. From about 100 sites to twice as many, it changed by 7% for that jump and by 4% for one of Al in CuAl2. Twice as many images changed it by 2% or less for Mn in Cu and Nb in Al3Nb, by 3 and 12 µΩ·cm (17% and nearly all, of values near zero) for Ir in IrAl and Rh in RhSi, and by 6 to 48% for Co in Cu, Rh, Ir, W and Co2Si, whose electronic state seems to switch on the way. A band of 11 images changed it by at most 5% in five crooked jumps, and twice the broadening raised Mo's by 11%. On unrelaxed jumps in PBEsol, a rough second route through the program's own linear response gave the force at the top within about 15% in Cu and Al and 35% in Mo. The single relaxation time is untested, and matters most where electrons and holes nearly cancel.", "lab check": "This method missed its lab check. Against 14 firmly measured effective charges times resistivities, nearly all in noble or simple metals, the main method had the wrong sign in 1 (sodium, whose cold cell distorted), and erred by a factor of 1.7 on average, with a wrong sign counted as tenfold. Against 14 less certain ones it had the wrong sign in 4, and the factor was 3.3. In transition metals its sign was wrong in 3 of 4. Most measurements include the direct force, and laboratories differ severalfold. We found none for Ru, Mo, Rh, Ir, W or a compound.", "host": {"formula": "Mo", "structure": "bcc", "space group": "Im-3m (229)", "a, b and c in r²SCAN, Å": [3.151, 3.151, 3.151]}, "jump": {"sites": "from the Mo site to another", "length, Å": 2.73, "in units of a, b and c": [0.5, 0.5, 0.5]}, "result": {"about": "K is the current's work over the whole jump, divided by the jump's length, the charge e and the current density. It's negative where the atom is pushed along the electrons' flow, towards the anode, and K over the metal's resistivity is the wind's part of this jump's effective charge Z*. The field's direct force isn't in it. An element's measured Z* combines all the jumps that carry it through the crystal, and a solute's also has the flow of vacancies around it.", "the wind's coefficient K, in µΩ·cm, for a current along the jump": {"r²SCAN": -46, "PBEsol": -41, "RPBE": -43, "LAK": -56}, "K with the Fermi level 0.05 eV lower and higher, in r²SCAN": [-50, -42], "direction": "As calculated, with the current along the jump, the wind pushes it along the electrons' flow in each method, and their range is 32% of their mean. K's real sign may be the opposite, since this method often had the wrong sign against the few, uncertain measurements in transition metals.", "the size of its mean force at 10 MA/cm², in r²SCAN, eV/µm": 0.046, "the highest energy over the start, with no current, eV": {"r²SCAN": 0.62, "PBEsol": 0.52, "RPBE": 0.49}, "rates": {"about": "The common logarithm of (kT/h) exp(−E/kT), per second, for this jump once the vacancy is there, with the highest energy as E. The prefactor is assumed, so it may be a power of ten or two off. In our tests, larger cells changed such barriers by up to 7%, or by up to about 2.5 powers of ten at 105 °C.", "105 °C": {"r²SCAN": 4.6, "PBEsol": 6.0, "RPBE": 6.4}, "400 °C": {"r²SCAN": 8.5, "PBEsol": 9.3, "RPBE": 9.5}}}, "along the path, in r²SCAN": {"the atom's progress along the jump at each image, Å": [0.09, 0.41, 0.73, 1.05, 1.36, 1.68, 2.0, 2.32, 2.64], "energy at each image, eV": [0.0, 0.09, 0.29, 0.52, 0.62, 0.52, 0.29, 0.09, 0.0], "K in each stretch between images, µΩ·cm": [-48, -65, -47, -38, -38, -47, -65, -48], "its nearest atoms in r²SCAN, Å": {"at the start": ["3 Mo at 2.72", "3 Mo at 2.75", "1 Mo at 2.85", "3 Mo at 3.03", "3 Mo at 3.16"], "at the top": ["6 Mo at 2.63"]}, "the whole defect's resistivity, µΩ·cm per at.%": {"by our script, with Ziman's formula, along the jump": {"at the start": 9.65, "at the middle image": 10.2}, "at the start, as a mean over directions": {"by that formula": 11.6, "by the program's own solver, in r²SCAN": 10.3}}}, "series": ["The electrons' wind on dissolved Cu in conductors for wiring", "The electrons' wind on atoms that jump 2.73 Å into a vacancy of Mo"], "structures, in r²SCAN": {"crystal": {"primitive vectors, Å": [[-1.5755, 1.5755, 1.5755], [1.5755, -1.5755, 1.5755], [1.5755, 1.5755, -1.5755]], "atoms, Å": ["Mo 0 0 0"], "supercell, in primitive vectors": [[4, 0, 0], [0, 4, 0], [0, 0, 4]]}, "the jump's two sites, Å": [[0.0, 0.0, 0.0], [1.5755, 1.5755, 1.5755]], "the atom and its nearest at the start, from its first site": ["Cu 0.053 0.053 0.053", "Mo -1.573 1.591 1.59", "Mo 1.59 1.591 -1.574", "Mo 1.591 -1.576 1.592", "Mo 1.582 -1.562 -1.562", "Mo -1.564 -1.564 1.582", "Mo -1.564 1.583 -1.564", "Mo -1.591 -1.591 -1.591", "Mo 3.084 0.024 0.024", "Mo 0.026 0.023 3.086", "Mo 0.022 3.086 0.022", "Mo -3.105 -0.004 -0.006", "Mo -0.004 -3.105 -0.004", "Mo -0.004 -0.004 -3.106", "Mo 0.002 3.135 3.134", "Mo 3.136 3.136 0.002", "Mo 3.137 0.002 3.136"], "the atom and its nearest at the top, from its first site": ["Cu 0.788 0.788 0.788", "Mo 3.16 -0.012 -0.013", "Mo -1.585 1.588 1.589", "Mo 1.587 1.589 -1.586", "Mo 1.59 -1.585 1.59", "Mo -0.014 3.161 -0.015", "Mo -0.012 -0.013 3.162", "Mo 0.02 3.113 3.112", "Mo 1.556 -1.537 -1.536", "Mo -1.538 -1.54 1.556", "Mo -1.539 1.557 -1.538", "Mo 3.114 3.115 0.02", "Mo 3.115 0.018 3.113", "Mo -3.118 -0.001 -0.004", "Mo 1.577 4.693 1.577", "Mo 1.578 1.576 4.693", "Mo -0.001 -3.118 -0.001", "Mo -0.002 -0.001 -3.118", "Mo 4.694 1.577 1.579", "Mo -1.582 -1.58 -1.583", "Mo 3.157 3.156 3.158"]}, "run_times": ["r²SCAN relaxation of the perfect crystal (1 atoms): 5 s on 8 vCPUs (AMD EPYC).", "r²SCAN relaxations and nudged elastic band in the DFT code (63 atoms): 3,876 s on 16 vCPUs (AMD EPYC).", "r²SCAN single points along a jump, with their models in local orbitals, in the DFT code (63 atoms): 1,291 s on 16 vCPUs (Intel Xeon).", "PBEsol stresses of the perfect crystal, for its volume, in the DFT code (1 atoms): 10 s on 8 vCPUs (AMD EPYC).", "PBEsol single points along a jump, with their models in local orbitals, in the DFT code (63 atoms): 515 s on 16 vCPUs (AMD EPYC).", "RPBE stresses of the perfect crystal, for its volume, in the DFT code (1 atoms): 6 s on 8 vCPUs (AMD EPYC).", "RPBE single points along a jump, with their models in local orbitals, in the DFT code (63 atoms): 1,059 s on 16 vCPUs (AMD EPYC).", "LAK stresses of the perfect crystal, for its volume, in the DFT code (1 atoms): 7 s on 8 vCPUs (AMD EPYC).", "LAK single points along a jump, with their models in local orbitals, in the DFT code (63 atoms): 813 s on 16 vCPUs (Intel Xeon).", "r²SCAN residual resistivity in the DFT code (63 atoms): 126 s on 16 vCPUs (AMD EPYC)."]}